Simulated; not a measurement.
{"formula": "Sr3Au7Ge4", "space_group": "Imm2", "property": "Mössbauer parameters", "of": {"nucleus": "197Au"}, "method": {"name": "r²SCAN", "program": "dft", "known_error": "Those of linear gold(I) were 11 to 38% too small, and those of square-planar gold(III) up to 1.9 mm/s off, most of all where the measured one is near zero."}, "notes": ["Spin–orbit coupling is left out, which can move the gradients at and beside Au. In our tests it moved some heavy elements' by next to nothing, and Bi's in Bi₂Se₃ by over half.", "The line was fitted to shifts from −1.47 to +2.45 mm/s, so one outside that range may be further off."], "caution": "Some of these results are doubtful; see the notes after them.", "values": {"sites": {"Au1": {"isomer_shift_mm_per_s": null, "quadrupole_splitting_mm_per_s": -1.17, "Vzz_1e21_V_per_m2": -10.6, "asymmetry": 0.49, "Vzz_axis": "along c"}, "Au2": {"isomer_shift_mm_per_s": null, "quadrupole_splitting_mm_per_s": 2.23, "Vzz_1e21_V_per_m2": 20.4, "asymmetry": 0.43, "Vzz_axis": "along c"}, "Au3": {"isomer_shift_mm_per_s": null, "quadrupole_splitting_mm_per_s": 0.94, "Vzz_1e21_V_per_m2": 8.55, "asymmetry": 0.45, "Vzz_axis": "along c"}, "Au4": {"isomer_shift_mm_per_s": null, "quadrupole_splitting_mm_per_s": 3.42, "Vzz_1e21_V_per_m2": 31.5, "asymmetry": 0.38, "Vzz_axis": "at 80° to its shortest bond (to Ge)"}, "Au5": {"isomer_shift_mm_per_s": null, "quadrupole_splitting_mm_per_s": 2.88, "Vzz_1e21_V_per_m2": 26.1, "asymmetry": 0.5, "Vzz_axis": "at 76° to its shortest bond (to Ge)"}}}, "structure": {"cell": {"a": 4.467, "b": 13.599, "c": 9.785}, "sites": [["Sr", "2a", 0, 0, 0], ["Sr", "4d", 0, 0.3118, 0.0026], ["Au", "2a", 0, 0, 0.4968], ["Au", "2b", 0, 0.5, 0.2071], ["Au", "2b", 0, 0.5, 0.7973], ["Au", "4d", 0, 0.1312, 0.7384], ["Au", "4d", 0, 0.3395, 0.6186], ["Ge", "4d", 0, 0.1333, 0.2747], ["Ge", "4d", 0, 0.3205, 0.3547]], "relaxed_in": "r²SCAN", "starting_structure": "a guess, made by putting other elements into another crystal's structure, and relaxing or resizing it with learned potentials"}, "ground_state": {"method": "r²SCAN", "program": "dft", "energy_above_hull_meV_per_atom": 26, "magnetic_order": "none"}, "notes_on_the_results": {"notes": ["The parameters are for atoms at rest. Velocities are for the γ ray of 77.3 keV. The splitting has the sign of eQVzz, for the ground level's tabulated quadrupole moment Q of +547 mb (Stone, IAEA, INDC(NDS)-0833, 2021). A site's number counts its element's sites in the structure's order.", "At Au1 the isomer shift comes out as +1.61 mm/s.", "At Au1, a coarser mesh of k-points changes the quadrupole splitting by 0.08 mm/s.", "At Au2 the isomer shift comes out as +1.43 mm/s.", "At Au3 the isomer shift comes out as +1.39 mm/s.", "At Au4 the isomer shift comes out as +3.04 mm/s.", "At Au5 the isomer shift comes out as +3.65 mm/s.", "By Löwdin's projections in the DFT code, Au2's d orbitals hold 9.70 electrons, and dxy + dx²−y² − (dxz + dyz)/2 − dz² is −0.01, with z along the axis of Vzz; Au4's d orbitals hold 9.64 electrons, and dxy + dx²−y² − (dxz + dyz)/2 − dz² is −0.06, with z along the axis of Vzz; Au5's d orbitals hold 9.64 electrons, and dxy + dx²−y² − (dxz + dyz)/2 − dz² is −0.05, with z along the axis of Vzz. These counts move charge from anions to cations, so they compare only between sites with like neighbours, and to about 0.03 electron. A positive imbalance makes Vzz more positive, but uneven p orbitals, which aren't counted, often outweigh it.", "The isomer shift is against a source in Pt, from the density at the nucleus by a straight line that is fitted to the measured shifts of 12 sites. It misses those by nearly a fifth of their range, so the shift isn't given as a value."]}, "run_times": {"this_property": ["r²SCAN single point with electric field gradients (14 atoms, 675 k-points): 3.9 min on 4 vCPUs (Intel Xeon).", "r²SCAN single point with electric field gradients on a coarser k-mesh as a check (14 atoms, 288 k-points): 88 s on 4 vCPUs (Intel Xeon).", "r²SCAN single point (14 atoms, 288 k-points): 76 s on 16 vCPUs (Intel Xeon).", "Together these used 42 vCPU-minutes."]}}